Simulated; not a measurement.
{"formula": "RbLiTl2Cl8", "space_group": "R32", "property": "relaxed structure and formation energy", "method": {"name": "r²SCAN+rVV10", "program": "dft"}, "notes": ["A learned potential took the relaxation's first steps, and DFT finished it. No distortion of lower symmetry was looked for, except any that an order of spins or orbitals brings, so the crystal may be unstable against one.", "The values with spin–orbit coupling rest on a further run, with no atom moved. All the others leave it out.", "The hull is built from a list of measured and predicted phases of these elements, in the same method. Most of those were relaxed by a learned potential and then loosely by DFT, which in a few left the potential's cell as it was.", "Without spin–orbit coupling, which lowers free atoms of Tl, Pb, Bi and Po, the cohesive energy is too high.", "A label such as Cl1 counts that element's sites, in the structure's order.", "The formation energy is relative to bcc Rb, bcc Li, hcp Tl and Cl₂ molecules.", "Our list of phases has no other structure of this formula, so none was compared.", "The gap of a halide in r²SCAN+rVV10 is typically 25 to 35% too narrow, by our tests."], "structure": {"cell": {"a": 6.377, "c": 28.577}, "sites": [["Rb", "3a", 0, 0, 0], ["Li", "3b", 0, 0, 0.5], ["Tl", "6c", 0, 0, 0.248], ["Cl", "6c", 0, 0, 0.3339], ["Cl", "18f", -0.0025, 0.3702, 0.2264]], "relaxed_in": "r²SCAN+rVV10", "before_relaxation": {"source": "a calculated one from the Alexandria database", "space_group": "R32", "cell": {"a": 6.579, "c": 30.338}, "sites": [["Rb", "3a", 0, 0, 0], ["Li", "3b", 0, 0, 0.5], ["Tl", "6c", 0, 0, 0.2465], ["Cl", "6c", 0, 0, 0.3281], ["Cl", "18f", 0.0079, 0.3665, 0.225]]}}, "values": {"formation_energy_eV_per_atom": -1.322, "energy_above_hull_meV_per_atom": 68, "cohesive_energy_eV_per_atom": 2.79, "band_gap_eV": 2.53, "gap_is_direct": false, "least_direct_gap_eV": 2.59, "density_g_per_cm3": 3.88, "volume_Å3_per_atom": 27.96, "magnetic_order": "none", "formation_energy_with_spin_orbit_eV_per_atom": -1.313, "band_gap_with_spin_orbit_eV": 2.52, "least_direct_gap_with_spin_orbit_eV": 2.58, "dimensions_of_bonding": 3, "is_polar": false, "nearest_neighbours_Å": {"Tl–Cl": 2.45, "Li–Cl": 2.65, "Rb–Cl": 3.65}, "neighbours": {"Rb": "12 Cl (6 at 3.65 and 6 at 3.68 Å) [RbCl₁₂ anticuboctahedron]", "Li": "6 Cl at 2.65 Å [LiCl₆ trigonal prism]", "Tl": "4 Cl (3 at 2.45 and 1 at 2.46 Å) [TlCl₄ tetrahedron, angles 105 to 114°]", "Cl1": "1 Tl at 2.46 Å and 3 Rb at 3.68 Å", "Cl2": "1 Tl at 2.45 Å, 1 Li at 2.65 Å and 1 Rb at 3.65 Å"}, "lowest_mixture_of_other_formulas": [{"formula": "TlCl3", "space_group": "C2/m", "share_of_atoms": 0.444, "formation_energy_eV_per_atom": -0.939, "structure_is_from": "the Materials Project"}, {"formula": "Rb3Tl2Cl9", "space_group": "R-3c", "share_of_atoms": 0.389, "formation_energy_eV_per_atom": -1.59, "structure_is_by_analogy": true}, {"formula": "LiCl", "space_group": "Fm-3m", "share_of_atoms": 0.167, "formation_energy_eV_per_atom": -2.126, "structure_is_from": "the Materials Project"}], "energy_above_that_mixture_meV_per_atom": 68}, "notes_on_the_results": {"notes": ["Through its 6 Cl, Li shares corners with 6 Tl. Through its 4 Cl, Tl shares corners with 3 Li. That count leaves out Rb.", "No moments survive from a start with parallel spins.", "The band gap is indirect, from a point near k = (0, 0, 1.2) to Γ. At their nearest, the two edges' k-points lie 0.26 Å⁻¹ apart. The least direct gap lies at a point near k = (0, 0, 0.25). Here k is in the reciprocal axes of the conventional cell."], "on_the_method": {"known_error": "On compounds with a large volume per atom in our tests, it missed measured formation enthalpies by 0.06 eV per atom and volumes by 1.7% on average. Its competing phases and elements may have used any of our builds. Put on one zero, their energies agreed within 0.13 meV per atom in nine of ten, but about one magnetic run in fifty ended in another state."}}, "run_times": {"relaxation_and_ground_state": ["The learned potential PET-MAD, first guess at the structure, which DFT may not use (12 atoms): 9 s on 4 vCPUs (AMD EPYC).", "r²SCAN+rVV10 single point, 3 runs (12 atoms): from 7 s (25 k-points) to 22 s (36 k-points, spin-polarised) on 4 vCPUs (Intel Xeon), summing to 49 s.", "r²SCAN+rVV10 relaxation (12 atoms, 36 k-points, 7 steps): 38 s on 4 vCPUs (Intel Xeon).", "r²SCAN+rVV10 single point with band energies (12 atoms, 36 k-points, bands at 40 k-points): 9 s on 16 vCPUs (Intel Xeon).", "r²SCAN+rVV10 single point with band energies, 2 runs (12 atoms, 36 k-points): 10 s (bands at 6 k-points) and 17 s (bands at 14 k-points) on 4 vCPUs (Intel Xeon).", "r²SCAN+rVV10+SOC single point with band energies (12 atoms, 25 k-points, bands at 11 k-points): 14 s on 16 vCPUs (Intel Xeon).", "Together these used 14 vCPU-minutes."]}}